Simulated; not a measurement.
{"formula": "CaY3Mg6", "space_group": "P2_1/m", "property": "electric field gradients and quadrupole couplings", "method": {"name": "r²SCAN", "program": "dft", "known_error": "In our tests on 74 crystals, none a known magnet or with a U, 83 quadrupole couplings lay typically 10% from the measured ones, but small ones can be far off, and in four salts with nearly degenerate d orbitals Fe's Mössbauer splittings were mostly 1.6 to 3 times too large."}, "notes": ["The gradients are for atoms at rest. Vzz is the tensor's principal value of largest size. A coupling is the size of eQVzz/h, for the isotope's tabulated quadrupole moment Q (Stone, IAEA, INDC(NDS)-0833, 2021). A site's number counts its element's sites in the structure's order.", "The gradients are those of the magnetic state, whose order, uneven filling of the orbitals or slight distortion can give a site a gradient or an asymmetry that the structure's symmetry forbids. Where it makes a site's atoms differ, the largest is given. An NQR line leaves out the hyperfine field of that order, which would split it."], "caution": "Some of these results are doubtful; see the notes after them.", "structure": {"cell": {"a": 9.346, "b": 5.334, "c": 11.364, "beta": 105.72}, "sites": [["Ca", "2e", 0.0518, 0.25, 0.3941], ["Y", "2e", 0.2499, 0.25, 0.9964], ["Y", "2e", 0.4596, 0.25, 0.6053], ["Y", "2e", 0.6445, 0.25, 0.2009], ["Mg", "2e", 0.1513, 0.25, 0.701], ["Mg", "2e", 0.3421, 0.25, 0.2933], ["Mg", "2e", 0.5597, 0.25, 0.9009], ["Mg", "2e", 0.7496, 0.25, 0.504], ["Mg", "2e", 0.8542, 0.25, 0.8051], ["Mg", "2e", 0.95, 0.25, 0.0943]], "relaxed_in": "r²SCAN", "starting_structure": "a calculated one from the Alexandria database"}, "values": {"sites": {"Ca": {"Vzz_1e21_V_per_m2": -0.86, "asymmetry": 0.13, "isotope": "43Ca", "quadrupole_coupling_size_MHz": 0.853, "highest_NQR_line_MHz": 0.182}, "Y1": {"Vzz_1e21_V_per_m2": -0.71, "asymmetry": 0.71}, "Y2": {"Vzz_1e21_V_per_m2": 2.33, "asymmetry": 0.42}, "Y3": {"Vzz_1e21_V_per_m2": -2.64, "asymmetry": 0.72}, "Mg1": {"Vzz_1e21_V_per_m2": -0.23, "asymmetry": 0.07, "Vzz_axis": "at 56° to its shortest bond (to Y)", "isotope": "25Mg", "quadrupole_coupling_size_MHz": 1.1, "highest_NQR_line_MHz": 0.33}, "Mg2": {"Vzz_1e21_V_per_m2": -0.43, "asymmetry": 0.37, "Vzz_axis": "along c", "isotope": "25Mg", "quadrupole_coupling_size_MHz": 2.07, "highest_NQR_line_MHz": 0.605}, "Mg3": {"Vzz_1e21_V_per_m2": 0.38, "asymmetry": 0.86, "Vzz_axis": "along its bonds to Mg and Y", "isotope": "25Mg", "quadrupole_coupling_size_MHz": 1.84, "highest_NQR_line_MHz": 0.498}, "Mg4": {"Vzz_1e21_V_per_m2": 0.13, "asymmetry": 0.33, "Vzz_axis": "at 39° to its shortest bond (to Y)", "isotope": "25Mg", "quadrupole_coupling_size_MHz": 0.61, "highest_NQR_line_MHz": 0.179}, "Mg5": {"Vzz_1e21_V_per_m2": 0.35, "asymmetry": 0.11, "Vzz_axis": "towards a neighbouring Mg", "isotope": "25Mg", "quadrupole_coupling_size_MHz": 1.67, "highest_NQR_line_MHz": 0.501}, "Mg6": {"Vzz_1e21_V_per_m2": -0.73, "asymmetry": 0.45, "Vzz_axis": "along a", "isotope": "25Mg", "quadrupole_coupling_size_MHz": 3.49, "highest_NQR_line_MHz": 1.01}}}, "ground_state": {"method": "r²SCAN", "program": "dft", "energy_above_hull_meV_per_atom": 41, "magnetic_order": "ferromagnetic", "kind_of_order_is_decided_in_this_method": false}, "notes_on_the_results": {"notes": ["At Mg1, a coarser mesh of k-points changes the gradient by 7%.", "At Mg4, a coarser mesh of k-points changes the gradient by 9%.", "At Ca, Y1, Y2 and Y3, a coarser mesh of k-points may change the gradient by up to a quarter, or by 0.04 × 10²¹ V/m² where it is small.", "Where the asymmetry is near 1, Vzz's sign and axis say little.", "The remaining notes are on the crystal's structure and ground state.", "The magnetic order is undecided, since the lowest states are too close to rank with confidence. DFT often gives a metal weak moments that the real one lacks, so this one's may not be real."]}, "run_times": {"this_property": ["r²SCAN single point with electric field gradients, 2 runs (20 atoms, spin-polarised): 75 s (168 k-points) and 3.2 min (320 k-points) on 16 vCPUs."]}}